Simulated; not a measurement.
{"fragment": "HCOO", "formula": "CHO2", "covered_by": "(CH3)3CN*, 5 in the cell, or 3.0 a nm²", "face": "Mo(321)", "about": "Part of a network of reactions for the thermal atomic layer deposition of Mo on itself. The slab was cut from the crystal at rev-vdW-DF2's lattice (a = 3.149 Å), and is 8.2 Å thick, with its lowest 45% of atoms held. It has narrow (110) terraces, between close-packed steps. In rev-vdW-DF2's tests of this slab with Cl, CO and an adatom, a finer k-mesh than the energies' moved an energy of adsorption by up to 0.02 eV (0.9%), a wider cell (where the site was the same) by 0.010 eV (0.5%), and more held layers by 0.007 eV (0.4%), where the percentages are of those energies' mean size.", "method": "Plane-wave PAW DFT in our DFT code. rev-vdW-DF2 made the structures and vibrations, from starts that learned potentials proposed, and r²SCAN+rVV10, optB88-vdW and RPBE are single points on those structures. optB88-vdW is close kin to rev-vdW-DF2, so their agreement shows little. RPBE has no dispersion, so it binds large fragments too weakly, to the slab and to each other. A star marks what is adsorbed. Energies are electronic, with no zero-point energy unless they say so. PET-MAD ran with D3 dispersion. The slab is Mo99, with its lowest 45 atoms held, in a cell of 1.67 nm² by 25 Å, with a dipole correction. Its k-mesh is 2×2 shifted for structures and 2×2 shifted for energies, which are extrapolated from a Gaussian smearing of 0.2 eV. Each energy had a search for lower electronic states. rev-vdW-DF2's also tested for a magnet, and the other methods have spin only where it found one. In a bond or a structure the slab's atoms are marked (s) and the layer's (l), and z is from the slab's highest atom under the layer alone. Atoms count as bonded within 1.22 times the sum of their covalent radii plus 0.1 Å, and hollows of different stacking aren't told apart. Wavenumbers are with the slab held still, so by the reduced mass the stretch of a bond to one of its atoms is too low, by up to about half where that atom is much the lighter. The layer is held still too, so the stretch of a heavy atom's bond to one of its light atoms can be several times too low. The layer's copies are spectators, and whatever the equation names is added to them. Every structure has that same count, which stay whole on the slab but are arranged anew, and its energy is taken against the layer alone, as its own search arranged it, which needn't be the lowest way. What is added can squeeze the spectators into the rest of a small cell, which can cost more than on a wide face at this coverage. Only a metal atom that is added, bare or in a complex, may bond to spectators, and not if one of its ligands is their like. Any other bond to one counts as another species, and so as another step. Whether such a layer would form, or last at a process's temperature, isn't tested here.", "the_layer_alone_in_rev-vdW-DF2": {"copies_by_their_bonds": {"N to 3 Mo": 4, "N to 2 Mo": 1}}, "known_errors": ["Against 9 binding energies of H, O and small molecules on Ru, Rh and Ir, derived from measurements, the mean absolute error was 0.33 eV (29% of the mean size) in rev-vdW-DF2, 0.49 (43%) in r²SCAN+rVV10, 0.33 (29%) in optB88-vdW and 0.29 (25%) in RPBE. In rev-vdW-DF2, all of them were too strong. RPBE's error is mostly that of NH₃ and two alkanes, which it binds too weakly or not at all. In rev-vdW-DF2, 7 differences between them of over 0.2 eV (0.61 on average) were 25% off, and 100% had the right sign. So rev-vdW-DF2 missed our pass mark (0.2 eV and 25%, with differences under 50% off and 85% right in sign). Trends between faces are barely tested. No measured case had a halogen, a precursor or a large ligand, or was on Mo or a compound.", "That check is of clean faces. Among spectators only two values were checked, water's binding among O on Ru and CO's barrier to burning among O on Rh (with 0.44 of a layer, against the measured 0.5), and the mean absolute error was 0.18 eV (20% of the mean size) in rev-vdW-DF2, 0.33 (37%) in r²SCAN+rVV10, 0.18 (21%) in optB88-vdW and 0.27 (30%) in RPBE. These are too few for a pass.", "A lower arrangement may exist. A fragment that is no step's reactant has seldom had such a start.", "Of 161 random states and tops on covered faces, a search twice as long from another seed found one lower by over 0.1 eV for 29 (18%), by 1.12 eV at most, and only a higher one for 25. It found one for 1 of the 2 that had none.", "In 14 random cases with no spin in the narrower cells, VASP's r²SCAN+rVV10 gave the saddles' heights over their two ends within 0.008 eV of this program's on average (1.0% of their mean size), and 0.04 eV at worst."], "search": "The learned potential PET-MAD relaxed 65 starts, and then 32 changes to the lowest. Some were set aside, as it broke up (3 starts). Another learned potential relaxed the lowest again. DFT relaxed 4 of the proposed structures.", "reaction": "2 H2O(g) + CH4(g) → HCOO* + 3.5 H2(g)", "its_energy_eV": {"covered": {"rev-vdW-DF2": -0.28, "r²SCAN+rVV10": -0.21, "optB88-vdW": -0.52, "RPBE": 1.04, "range": "1.56 eV, 304% of their mean size (0.31 eV without RPBE)", "signs": "differ, but only by RPBE's"}, "clean": {"rev-vdW-DF2": -0.43, "r²SCAN+rVV10": -0.39, "optB88-vdW": -0.59, "RPBE": 0.28}}, "rise_from_the_clean_face_eV": {"rev-vdW-DF2": 0.15, "r²SCAN+rVV10": 0.17, "optB88-vdW": 0.07, "RPBE": 0.77, "range": "0.70 eV, 241% of their mean size (0.10 eV without RPBE)", "signs": "agree"}, "in_rev-vdW-DF2": {"bonded": "O to 1 Mo (×2)", "bonded_on_the_clean_face": "O to 1 Mo (×2)", "bonds_to_the_slab_Å": {"O1–Mo(s)": [2.13], "O4–Mo(s)": [2.12]}, "own_bonds_Å": {"O1–C2": 1.26, "C2–H3": 1.11, "C2–O4": 1.27}, "bader_charge_e": -0.74, "bader_charges_e": {"O1": -1.19, "C2": 1.57, "H3": 0.06, "O4": -1.18}, "work_function_eV": {"the_layer_alone": 3.45, "with_it": 3.43}, "wavenumbers_cm-1": "97 129 143 283 308 319 724 953 1293 1330 1492 2949", "to_the_nearest_spectators_Å": ["O1–H(l) 2.52", "O1–H(l) 2.53", "O1–H(l) 2.71"], "structure_Å": "O1 0.00 0.00 1.96; C2 -1.00 -0.50 2.55; H3 -1.17 -0.23 3.61; O4 -1.84 -1.30 2.02; Mo(s) 0.71 -0.33 -0.01; Mo(s) -1.84 -1.84 -0.03; H(l) 1.54 -1.98 2.22; H(l) 2.02 1.08 3.04; H(l) 0.18 2.68 1.61"}, "notes": ["Some of the clean face's values are from a cell of another width."], "run_times": ["a search for a fragment's layers with the learned potential PET-MAD (225 atoms): 6,111 s on 16 vCPUs (AMD EPYC).", "anneals by molecular dynamics, and relaxations with a learned potential, and not DFT (169 atoms): 160 s on one shared H100.", "relaxations with a learned potential, and not DFT, 2 runs (169 to 173 atoms): 1 to 2 s each on one shared H100.", "rev-vdW-DF2 relaxation of a slab in our DFT code, 9 runs (169 to 173 atoms): 228 to 902 s each on 16 vCPUs (AMD EPYC, Intel Xeon).", "rev-vdW-DF2 single point on a slab in our DFT code, with a search for lower electronic states, 5 runs (169 to 173 atoms): 108 to 1,796 s each on 16 vCPUs (AMD EPYC, Intel Xeon).", "a search for a fragment's poses with the learned potential PET-MAD (103 atoms): 453 s on 16 vCPUs (AMD EPYC).", "a search for a fragment's poses among spectators with the learned potential PET-MAD (173 atoms): 1,583 s on 16 vCPUs (Intel Xeon).", "r²SCAN+rVV10 single point on a slab in our DFT code, with a search for lower electronic states, 2 runs (169 to 173 atoms): 496 to 706 s each on 16 vCPUs (Intel Xeon).", "optB88-vdW single point on a slab in our DFT code, with a search for lower electronic states, 2 runs (169 to 173 atoms): 75 to 104 s each on 16 vCPUs (AMD EPYC, Intel Xeon).", "RPBE single point on a slab in our DFT code, with a search for lower electronic states, 2 runs (169 to 173 atoms): 79 to 113 s each on 16 vCPUs (AMD EPYC, Intel Xeon).", "rev-vdW-DF2 force constants of an adsorbate by finite differences in our DFT code (173 atoms): 2,747 s on 16 vCPUs (Intel Xeon)."]}